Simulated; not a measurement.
{"property": "migration barrier of a dopant or an impurity", "host": "Ir", "host_structure": "fcc", "guest": "Sn", "defect": "Sn on a site of Ir, paired with a vacancy of Ir", "definition": "The highest point of the lowest path that was found on which the guest can travel without end in at least one direction, counted from the defect's lowest form (a form is a relaxed local minimum). As for diffusion in equilibrium, the path needn't pass through that form, though a guest that starts there has to get out of it first. Only paths on which the vacancy stays within 3.9 Å of the guest's site count, so the path has any way that the vacancy needs round the guest as well as their exchange. It leaves out the energy to form the vacancy.", "method": "Plane-wave PAW DFT in our DFT code, on the host's r²SCAN lattice, with the supercell fixed and all atoms free. Forms were relaxed from many starts and joined by climbing-image elastic bands, in r²SCAN at 420 eV, in 108 sites with 2×2×2 k-points. In all it took 7 relaxations and 9 bands in r²SCAN. r²SCAN's barrier is from single points on the deciding structures, at 520 eV with 4×4×4 k-points. It has no spin polarisation. There is no zero-point, thermal, spin–orbit or added dispersion term.", "known_errors": "r²SCAN missed 10 measured activation energies of solutes in Cu and Al by 0.23 eV on average (at worst 0.56 too low). No other host was checked. The search can miss a lower form or path. A second one, with other random starts and twice the effort, moved 3 of 97 barriers by over 0.1 eV. VASP, on the same structures, came within 0.02 eV of 18 r²SCAN barriers of closed-shell defects in hosts with a gap, on average, and 0.11 at worst.", "migration_barrier_eV": {"r2SCAN": 2.92}, "r2SCAN_barrier_is_for_travel": "in all three dimensions", "highest_hop_in_which_the_guest_moves": {"top_over_the_lowest_form_eV": {"r2SCAN": 0.8}, "top_over_its_own_lower_end_in_r2SCAN_as_relaxed_eV": 0.87}, "diffusion_by_thermal_vacancies": {"about": "The activation energy is the formation energy, less the binding (positive if they attract), plus the migration barrier, all in r²SCAN.", "r2SCAN_vacancy_formation_eV": 1.58, "r2SCAN_binding_of_the_lowest_pair_eV": 0.45, "r2SCAN_activation_energy_eV": 4.05}, "directions": {"about": "These are r²SCAN's as relaxed, and those by extent count from form A. Directions and planes are in the conventional cell, and stand for their equivalents, which together may span more dimensions than one path does. All but the lowest had a lighter search, and so are upper bounds.", "r2SCAN_barriers_by_extent_of_travel_eV": {"in all three dimensions": 3.04}}, "path": {"about": "Structures and energies here are r²SCAN's as relaxed, before the final single points, and energies count from form A. A letter stands for all of a form's copies by symmetry, and a hop may be taken either way. Up to five of the lowest forms are listed, with those on the path. Other atoms than those named may lie well off their sites.", "forms": {"A": {"r2SCAN_energy_eV": 0.0, "is": "Sn on a site of Ir, with a site of Ir empty 2.7 Å from its own. Nearest to the guest are 11 Ir at 2.69 to 2.92 Å."}, "B": {"r2SCAN_energy_eV": 0.6, "is": "Sn on a site of Ir, with a site of Ir empty 3.8 Å from its own. Nearest to the guest are 12 Ir at 2.76 to 2.77 Å."}}, "hops": [{"hop": 1, "between": ["A", "A"], "largest_moves": "Ir by 2.8 Å", "r2SCAN_energies_along_it_eV": [0.0, 0.67, 2.43, 3.04, 2.67, 1.52, 0.44, 0.0], "is_the_highest": true}, {"hop": 2, "between": ["A", "A"], "largest_moves": "Sn by 2.3 Å", "r2SCAN_energies_along_it_eV": [0.0, 0.23, 0.71, 0.87, 0.7, 0.23, 0.0]}], "a_sequence_of_hops_that_repeats": [1, 2], "at_the_highest_saddle": "Nearest to the guest are 11 Ir at 2.55 to 2.85 Å."}, "r2SCAN_as_relaxed_by_sites_in_the_supercell_eV": {"108": 3.04}, "structures": {"about": "The cells are the host's r²SCAN ones. The atoms are those within 4.5 Å of the guest, in Å from it, as r²SCAN relaxed them. The saddle needn't lie beside the lowest form.", "space_group": "Fm-3m (225)", "conventional_cell_ang": [[3.844, 0.0, 0.0], [0.0, 3.844, 0.0], [0.0, 0.0, 3.844]], "supercell_ang": [[0.0, 0.0, 11.533], [11.533, 0.0, 0.0], [0.0, 11.533, 0.0]], "lowest_form": ["Sn 0.00 0.00 0.00", "Ir 1.82 -0.13 1.97", "Ir 1.82 -0.13 -1.97", "Ir -0.13 1.82 1.97", "Ir -0.13 1.82 -1.97", "Ir -2.08 1.82 0.00", "Ir 1.82 -2.08 0.00", "Ir -0.14 -2.08 -1.94", "Ir -0.14 -2.08 1.94", "Ir -2.08 -0.14 -1.94", "Ir -2.08 -0.14 1.94", "Ir -2.06 -2.06 0.00", "Ir 3.68 -0.12 0.00", "Ir -0.12 3.68 0.00", "Ir -0.14 -0.14 3.84", "Ir -0.14 -0.14 -3.84", "Ir -0.14 -3.98 0.00", "Ir -3.98 -0.14 0.00"], "highest_saddle": ["Sn 0.00 0.00 0.00", "Ir 2.07 1.05 1.05", "Ir -1.85 -1.94 0.03", "Ir -1.85 0.03 -1.94", "Ir -1.84 2.00 0.02", "Ir -1.84 0.02 2.00", "Ir 0.12 -1.92 -1.92", "Ir 2.07 -1.83 0.08", "Ir 2.07 0.08 -1.83", "Ir 0.13 -1.92 2.00", "Ir 0.13 2.00 -1.92", "Ir -0.02 2.02 2.02", "Ir -3.73 0.03 0.03", "Ir 0.13 -3.80 0.03", "Ir 0.13 0.03 -3.80", "Ir 0.12 0.01 3.87", "Ir 0.12 3.87 0.01", "Ir 4.07 -0.01 -0.01"]}, "warnings_in_any_run_including_those_set_aside": {"cutoff_below_recommended": "The cutoff of 420 eV is below the recommended 500 eV."}, "run_times": ["a stretch of the search, which is many r²SCAN relaxations and elastic bands, in our DFT code, 2 runs (107 atoms): 1,730 to 6,757 s each on 16 vCPUs (AMD EPYC).", "r²SCAN single point, at the higher cutoff and on the finer mesh, in our DFT code, 4 runs (107 atoms): 322 to 402 s each on 16 vCPUs (AMD EPYC).", "r²SCAN relaxation and single point of a cell without the pair, in our DFT code, 3 runs (107 to 108 atoms): 320 to 623 s each on 16 vCPUs (AMD EPYC)."]}